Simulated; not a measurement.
{"formula": "LiBeP", "space_group": "P4/nmm", "property": "point defect", "of": {"defect": "C on P's site"}, "method": {"name": "r²SCAN supercell at one k-point, searched from several starting structures in PBEsol, corrected for its size, and set against HSE06's band edges", "program": "VASP 6.6.1, with our DFT code for the band edges and the permittivity, and pydefect 0.10.1 for the correction", "known_error": "Twenty-four acceptors' levels were 0.26 eV from measured ones on average, and mostly too deep; formation energies were 0.5 eV off for Schottky and Frenkel pairs, nearly all in halides, and a like calculation of neutral oxygen vacancies was 0.8 eV off."}, "notes": ["Charges from +1 to −1 were calculated, in a supercell of 60 atoms whose images lie 10.1 Å apart. There, at one mean-value k-point, away from Γ, VASP relaxed ten defect structures with PBEsol, and then, with r²SCAN, the best at each charge that the defect held. A relaxation stops, often at its first step in the second functional, once it is predicted to gain under 4 meV more in the first or 8 meV in the second, and that gain is counted. One that runs out of steps may have up to 50 meV left. The size correction (after Kumagai and Oba) uses a static permittivity of 10.9 to 16.4 by axis.", "Aligned by the mean electrostatic potential, HSE06's valence-band top lies 0.30 eV below r²SCAN's, and its conduction-band bottom 0.07 eV below r²SCAN's, whose gap is 1.53 eV with the supercell's settings. Unless it is said below, a deep level stays put while those edges move, so its depth changes by that edge's shift.", "Only the nearest neighbours are listed, so longer bonds may be left out.", "The remaining notes are on the crystal's structure and ground state.", "The gap in r²SCAN is typically 20 to 30% too narrow, by our tests."], "caution": "Some of these results are doubtful; see the notes after them.", "values": {"host_band_gap_eV": 1.77, "stable_charges": [0, -1], "transition_levels": [{"charges": "0/-1", "above_valence_band_eV": 0.03, "below_conduction_band_eV": 1.74, "kind": "shallow acceptor"}], "formation_energy_with_fermi_level_at_valence_band_top_eV": {"0": 2.46, "-1": 2.49}, "formation_energy_with_fermi_level_in_mid_gap_eV": 1.61, "growth_for_these_energies": {"favours_the_defect": "most", "chemical_potentials_from_elements_at_0_K_eV": {"C": 0.0, "P": -0.75}, "in_equilibrium_with": ["elemental C", "solid Li₃P from the Materials Project", "solid Be₂C from the Materials Project"]}}, "structure": {"origin_choice": 2, "cell": {"a": 3.608, "c": 6.003}, "sites": [["Li", "2c", 0.25, 0.25, 0.3535], ["Be", "2a", 0.75, 0.25, 0], ["P", "2c", 0.25, 0.25, 0.783]], "relaxed_in": "r²SCAN", "starting_structure": "a measured one from the Crystallography Open Database"}, "ground_state": {"method": "r²SCAN", "program": "our DFT code", "energy_above_hull_meV_per_atom": 0, "magnetic_order": "none"}, "notes_on_the_results": {"notes": ["The level (0/−1) is shallow: no deeper state of its hole was found by a search that began in PBEsol, and a hydrogen-like model with a calculated band mass of 0.38 free-electron masses binds it by roughly 0.025 eV.", "At a charge of −1, it has 4 Be at 1.81 Å and 5 Li at 2.60 to 2.72 Å, where P had 4 Be at 2.23 Å and 5 Li at 2.58 to 2.68 Å, and lies 0.3 Å off the site.", "With the Fermi level at the valence-band top, the formation energy is 3.29 eV at a charge of +1. By these runs that charge is never stable, and in a larger cell the defect may not keep it."]}, "run_times": {"this_property": ["Our DFT code, r²SCAN single point (6 atoms, 128 k-points): 7 s on 4 vCPUs (Intel Xeon Platinum 8259CL).", "Our DFT code, HSE06 single point with band energies (6 atoms, 128 k-points, bands at 3 k-points): 17 s on 16 vCPUs (AMD EPYC).", "Our DFT code, r²SCAN single point with band energies (6 atoms, 216 k-points, bands at 4 k-points): 5 s on 4 vCPUs (AMD EPYC).", "Our DFT code, r²SCAN DFPT Γ-point phonons, permittivity and Born charges with their ground state (6 atoms, 192 k-points, 600-point k-mesh for the density and further k-points of its own for the field's response): 35 s on 4 vCPUs (AMD EPYC).", "pydefect, finite-size charge corrections, 9 runs: 2 to 3 s each on 4 vCPUs, summing to 20 s.", "Its runs, timed or not, include those on the perfect crystal, and any on an element, but not those behind its hull of competing phases."]}}